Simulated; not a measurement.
{"formula": "Sr3BiI3", "space_group": "Pm-3m", "property": "electric field gradients and quadrupole couplings", "method": {"name": "r²SCAN+rVV10", "program": "dft", "known_error": "In our tests on 74 crystals, 83 quadrupole couplings of various elements lay typically 10% from the measured ones, and within 25% four times in five, though small ones can be far off."}, "notes": ["The gradients are for atoms at rest. Vzz is the tensor's principal value of largest size. A coupling is the size of eQVzz/h, for the isotope's tabulated quadrupole moment Q (Stone, IAEA, INDC(NDS)-0833, 2021).", "Spin–orbit coupling is left out, which can move the gradients at and beside Bi and I. In our tests it moved some heavy elements' by next to nothing, and Bi's in Bi₂Se₃ by over half.", "The remaining notes are on the crystal's structure and ground state.", "Without spin–orbit coupling, the gap in r²SCAN+rVV10 of a compound of Pb, Bi or Po can be far wider than the real one, as it is in PbTe and Bi₂Te₃.", "With spin–orbit coupling a gap in r²SCAN+rVV10 is usually too narrow, so it needn't be nearer the real one than the gap without."], "values": {"sites": {"Sr": {"Vzz_1e21_V_per_m2": -7.21, "asymmetry": 0.0, "isotope": "87Sr", "quadrupole_coupling_size_MHz": 53.2, "highest_NQR_line_MHz": 8.86}, "Bi": {"Vzz_1e21_V_per_m2": 0.0}, "I": {"Vzz_1e21_V_per_m2": -14.4, "asymmetry": 0.0, "Vzz_axis": "along ⟨100⟩", "isotope": "127I", "quadrupole_coupling_size_MHz": 239, "highest_NQR_line_MHz": 71.6}}}, "structure": {"cell": {"a": 6.676}, "sites": [["Sr", "3c", 0, 0.5, 0.5], ["Bi", "1b", 0.5, 0.5, 0.5], ["I", "3d", 0.5, 0, 0]], "relaxed_in": "r²SCAN+rVV10", "starting_structure": "a calculated one from the Alexandria database"}, "ground_state": {"method": "r²SCAN+rVV10", "program": "dft", "energy_above_hull_meV_per_atom": 0, "magnetic_order": "none"}, "notes_on_the_results": {"notes": ["Among the atoms of I, Vzz lies along 3 different directions.", "By Löwdin's projections, I's p orbital along the axis of Vzz holds 1.85 electrons, and the two across it 1.75 each on average. These counts move charge from anions to cations, so they compare only between sites with like neighbours, and to about 0.03 electron. In our tests an imbalance of under 0.2 electron followed the gradient poorly."]}, "run_times": {"this_property": ["r²SCAN+rVV10 single point with electric field gradients (7 atoms, 128 k-points): 31 s on 4 vCPUs (Intel Xeon).", "r²SCAN+rVV10 single point (7 atoms, 128 k-points): 8 s on 4 vCPUs (AMD EPYC).", "Together these used 2.6 vCPU-minutes."]}}